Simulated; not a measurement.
{"formula": "Mg3ZrPd4", "space_group": "P4/mmm", "property": "electric field gradients and quadrupole couplings", "method": {"name": "r²SCAN", "program": "our DFT code", "known_error": "In our tests on 74 crystals, 83 quadrupole couplings of various elements lay typically 10% from the measured ones, and within 25% four times in five, though small ones can be far off."}, "notes": ["The gradients are for atoms at rest. Vzz is the tensor's principal value of largest size. A coupling is the size of eQVzz/h, for the isotope's tabulated quadrupole moment Q (Stone, IAEA, INDC(NDS)-0833, 2021). A site's number counts its element's sites in the structure's order."], "caution": "Some of these results are doubtful; see the notes after them.", "structure": {"cell": {"a": 3.117, "c": 13.494}, "sites": [["Mg", "1a", 0, 0, 0], ["Mg", "2g", 0, 0, 0.2392], ["Zr", "1b", 0, 0, 0.5], ["Pd", "2h", 0.5, 0.5, 0.1192], ["Pd", "2h", 0.5, 0.5, 0.3619]], "relaxed_in": "r²SCAN", "starting_structure": "a calculated one from the Alexandria database"}, "values": {"sites": {"Mg1": {"Vzz_1e21_V_per_m2": 0.06, "asymmetry": 0.0, "Vzz_axis": "along c", "isotope": "25Mg", "quadrupole_coupling_size_MHz": 0.276, "highest_NQR_line_MHz": 0.083}, "Mg2": {"Vzz_1e21_V_per_m2": 0.03}, "Zr": {"Vzz_1e21_V_per_m2": -4.19, "asymmetry": 0.0, "isotope": "91Zr", "quadrupole_coupling_size_MHz": 17.8, "highest_NQR_line_MHz": 5.35}, "Pd1": {"Vzz_1e21_V_per_m2": -0.35, "asymmetry": 0.0, "isotope": "105Pd", "quadrupole_coupling_size_MHz": 5.61, "highest_NQR_line_MHz": 1.68}, "Pd2": {"Vzz_1e21_V_per_m2": -0.42, "asymmetry": 0.0, "isotope": "105Pd", "quadrupole_coupling_size_MHz": 6.71, "highest_NQR_line_MHz": 2.01}}}, "ground_state": {"method": "r²SCAN", "program": "our DFT code", "energy_above_hull_meV_per_atom": 15, "magnetic_order": "none"}, "notes_on_the_results": {"notes": ["The gradient at Pd1 and Pd2 is what is left of large parts that cancel. In our repeats of gradients over 0.3 × 10²¹ V/m² that passed our other checks, our DFT code's and VASP's sizes differed by over a quarter at 3 of 36 sites of Pd and 12 of 55 of Pt.", "At Zr, Pd1 and Pd2, a coarser mesh of k-points may change the gradient by up to a quarter, or by 0.04 × 10²¹ V/m² where it is small.", "At Mg2 the asymmetry comes out as 0.00, with Vzz along c, and 25Mg's coupling and highest NQR line as 0.128 and 0.039 MHz. Only Vzz is given as a value, and it shows only that the gradient is near zero, since in a metal so small a one may be mostly the k-mesh's noise."]}, "run_times": {"this_property": ["Our DFT code, r²SCAN single point with electric field gradients (8 atoms, 2,888 k-points): 15 s on 16 vCPUs (AMD EPYC).", "Our DFT code, r²SCAN single point with electric field gradients (8 atoms, 1,452 k-points): 28 s on 4 vCPUs (AMD EPYC).", "Together these used 5.9 vCPU-minutes."]}}